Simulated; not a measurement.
{"formula": "MgTeO4", "space_group": "Pnc2", "property": "band gap", "method": {"name": "HSE06, without phonons or spin–orbit coupling, but for the values that name the coupling", "program": "dft", "known_error": "In our tests on 150 semiconductors to which it gave 1 to 4 eV, HSE06 missed the measured gap by 0.3 eV on average, and was up to about 1 eV too narrow in ionic ones."}, "notes": ["The change that spin–orbit coupling makes to the gap is from HSE06 made self-consistent with it."], "values": {"band_gap_eV": 3.33, "gap_type": "direct", "valence_top_at": "Γ", "conduction_bottom_at": "Γ", "least_direct_gap_eV": 3.33, "band_gap_with_spin_orbit_eV": 3.34, "least_direct_gap_with_spin_orbit_eV": 3.34}, "structure": {"cell": {"a": 5.125, "b": 4.612, "c": 5.567}, "sites": [["Mg", "2a", 0, 0, 0], ["Te", "2b", 0.5, 0, 0.3198], ["O", "4c", 0.1936, 0.2079, 0.2857], ["O", "4c", 0.3392, 0.743, 0.5562]], "relaxed_in": "r²SCAN", "starting_structure": "a calculated one from the Open Quantum Materials Database"}, "ground_state": {"method": "r²SCAN", "program": "dft", "energy_above_hull_meV_per_atom": 21, "band_gap_eV": 2.2, "band_gap_with_spin_orbit_eV": 2.21, "magnetic_order": "none"}, "notes_on_the_results": {"notes": ["The remaining notes are on the crystal's structure and ground state.", "The crystal lies 21 meV per atom above another structure of this formula, one from the Materials Project in space group P2/c."]}, "run_times": {"this_property": ["HSE06 single point with band energies (12 atoms, 90 k-points, bands at 6 k-points): 23 s on 16 vCPUs (AMD EPYC).", "HSE06 single point (12 atoms, 36 k-points): 10 s on 16 vCPUs (AMD EPYC).", "HSE06+SOC single point (12 atoms, 36 k-points): 35 s on 16 vCPUs (AMD EPYC).", "Together these used 18 vCPU-minutes."]}}